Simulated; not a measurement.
{"series": "The ions of TaH₅₋ₙClₙ, in the gas", "what_changes": "the number of H ligands that Cl replaces, n", "about": "These values are gathered from the members' own records, and the series may have further members that aren't given here. A pair of members is compared in the methods that have both. The methods disagree on it if two put it in opposite orders, each by more than any stated margin, and it's otherwise too close to tell if one is within that margin. Signs are counted likewise. A percentage is null where the mean size is within the margin. Agreement between methods doesn't show that they're right.", "quantities": [{"quantity": "the vertical ionisation energy, in eV", "methods_and_checks": ["Single points in PySCF, in a triple-zeta basis with diffuse functions (quadruple zeta for CCSD(T)), on ωB97X-D3(BJ) structures, with a shared spin–orbit shift and, unless the value is vertical, zero-point energy. A member may never have been made. The check that follows covers only the members that are marked as within it. On 24 measured vertical ionisation energies of transition metals' compounds (d⁰ and d¹⁰ halides and oxides, metallocenes and two carbonyls), ωB97M-V is off by a mean of 0.22 eV (2.3%), which passes the limit of 5% that was set beforehand, as do its trends."], "members": [{"member": "TaH5", "ωB97M-V": 11.06, "PBE0-D3(BJ)": 10.85, "r²SCAN-D4": 10.73, "B2GP-PLYP-D3(BJ)": 11.07, "CCSD(T)": 11.06}, {"member": "TaH2Cl3", "ωB97M-V": 10.72, "PBE0-D3(BJ)": 10.45, "r²SCAN-D4": 10.25, "B2GP-PLYP-D3(BJ)": 10.59, "CCSD(T)": 10.69}, {"member": "TaHCl4", "ωB97M-V": 10.85, "PBE0-D3(BJ)": 10.54, "r²SCAN-D4": 10.33, "B2GP-PLYP-D3(BJ)": 10.67, "CCSD(T)": 10.81}, {"member": "TaCl5", "ωB97M-V": 11.37, "PBE0-D3(BJ)": 10.91, "r²SCAN-D4": 10.59, "B2GP-PLYP-D3(BJ)": 11.3, "CCSD(T)": 11.32}], "agreement": {"margin": 0.05, "all methods": {"on_each_member's_sign": {"agree": 4, "disagree": 0}, "on_each_pair's_order": {"agree": 5, "disagree": 1}}, "PBE0-D3(BJ) against ωB97M-V": {"on_each_member's_sign": {"agree": 4, "disagree": 0}, "on_each_pair's_order": {"agree": 6, "disagree": 0}, "mean_difference": -0.313, "mean_absolute_difference_as_percent_of_the_mean_size": 2.8, "mean_absolute_difference_in_changes_between_members_as_percent_of_their_mean_size": 36.6}, "r²SCAN-D4 against ωB97M-V": {"on_each_member's_sign": {"agree": 4, "disagree": 0}, "on_each_pair's_order": {"agree": 5, "disagree": 1}, "mean_difference": -0.525, "mean_absolute_difference_as_percent_of_the_mean_size": 4.8, "mean_absolute_difference_in_changes_between_members_as_percent_of_their_mean_size": 64.8}, "B2GP-PLYP-D3(BJ) against ωB97M-V": {"on_each_member's_sign": {"agree": 4, "disagree": 0}, "on_each_pair's_order": {"agree": 6, "disagree": 0}, "mean_difference": -0.0925, "mean_absolute_difference_as_percent_of_the_mean_size": 0.9, "mean_absolute_difference_in_changes_between_members_as_percent_of_their_mean_size": 29.2}, "CCSD(T) against ωB97M-V": {"on_each_member's_sign": {"agree": 4, "disagree": 0}, "on_each_pair's_order": {"agree": 6, "disagree": 0}, "mean_difference": -0.03, "mean_absolute_difference_as_percent_of_the_mean_size": 0.3, "mean_absolute_difference_in_changes_between_members_as_percent_of_their_mean_size": 7.4}}}, {"quantity": "the adiabatic ionisation energy, in eV", "methods_and_checks": ["Single points in PySCF, in a triple-zeta basis with diffuse functions (quadruple zeta for CCSD(T)), on ωB97X-D3(BJ) structures, with a shared spin–orbit shift and, unless the value is vertical, zero-point energy. A member may never have been made. Each ion has the lowest form that any start reached. Other isomers weren't searched for, and may lie lower. The check that follows covers only the members that are marked as within it. On 23 measured adiabatic ionisation energies of transition metals' compounds (small oxides, carbonyls, Cp compounds and three monofluorides), ωB97M-V is off by a mean of 0.22 eV (2.9%), which passes the limit of 5% that was set beforehand, as do its trends."], "members": [{"member": "TaH5", "note": "TaH5⁺ has 1 new H–H contact at a bonding distance (0.80 Å). So this value isn't comparable with an intact ion's.", "ωB97M-V": 8.52, "PBE0-D3(BJ)": 8.46, "r²SCAN-D4": 8.49, "B2GP-PLYP-D3(BJ)": 8.46, "CCSD(T)": 8.51}, {"member": "TaH2Cl3", "note": "TaH2Cl3⁺ has 1 new H–H contact at a bonding distance (0.77 Å). So this value isn't comparable with an intact ion's.", "ωB97M-V": 8.45, "PBE0-D3(BJ)": 8.42, "r²SCAN-D4": 8.39, "B2GP-PLYP-D3(BJ)": 8.4, "CCSD(T)": 8.47}, {"member": "TaHCl4", "ωB97M-V": 9.68, "PBE0-D3(BJ)": 9.44, "r²SCAN-D4": 9.35, "B2GP-PLYP-D3(BJ)": 9.46, "CCSD(T)": 9.62}, {"member": "TaCl5", "ωB97M-V": 10.29, "PBE0-D3(BJ)": 10.12, "r²SCAN-D4": 10.08, "B2GP-PLYP-D3(BJ)": 10.24, "CCSD(T)": 10.32}], "agreement": {"margin": 0.05, "all methods": {"on_each_member's_sign": {"agree": 4, "disagree": 0}, "on_each_pair's_order": {"agree": 5, "disagree": 0, "too_close_to_tell": 1}}, "PBE0-D3(BJ) against ωB97M-V": {"on_each_member's_sign": {"agree": 4, "disagree": 0}, "on_each_pair's_order": {"agree": 5, "disagree": 0, "too_close_to_tell": 1}, "mean_difference": -0.125, "mean_absolute_difference_as_percent_of_the_mean_size": 1.4, "mean_absolute_difference_in_changes_between_members_as_percent_of_their_mean_size": 11.1}, "r²SCAN-D4 against ωB97M-V": {"on_each_member's_sign": {"agree": 4, "disagree": 0}, "on_each_pair's_order": {"agree": 6, "disagree": 0}, "mean_difference": -0.157, "mean_absolute_difference_as_percent_of_the_mean_size": 1.7, "mean_absolute_difference_in_changes_between_members_as_percent_of_their_mean_size": 15.7}, "B2GP-PLYP-D3(BJ) against ωB97M-V": {"on_each_member's_sign": {"agree": 4, "disagree": 0}, "on_each_pair's_order": {"agree": 6, "disagree": 0}, "mean_difference": -0.095, "mean_absolute_difference_as_percent_of_the_mean_size": 1.0, "mean_absolute_difference_in_changes_between_members_as_percent_of_their_mean_size": 7.8}, "CCSD(T) against ωB97M-V": {"on_each_member's_sign": {"agree": 4, "disagree": 0}, "on_each_pair's_order": {"agree": 5, "disagree": 0, "too_close_to_tell": 1}, "mean_difference": -0.005, "mean_absolute_difference_as_percent_of_the_mean_size": 0.3, "mean_absolute_difference_in_changes_between_members_as_percent_of_their_mean_size": 4.5}}}, {"quantity": "the adiabatic electron affinity, in eV", "methods_and_checks": ["Single points in PySCF, in a triple-zeta basis with diffuse functions (quadruple zeta for CCSD(T)), on ωB97X-D3(BJ) structures, with a shared spin–orbit shift and, unless the value is vertical, zero-point energy. A member may never have been made. Each ion has the lowest form that any start reached. Other isomers weren't searched for, and may lie lower. The check that follows covers only the members that are marked as within it. On 36 measured adiabatic electron affinities of transition metals' compounds (mostly oxides and carbonyls, with only two halides), ωB97M-V is off by a mean of 0.20 eV (9.8%), which passes the limit of 12% that was set beforehand, as do its trends."], "members": [{"member": "TaH5", "ωB97M-V": 1.4, "PBE0-D3(BJ)": 1.34, "r²SCAN-D4": 1.33, "B2GP-PLYP-D3(BJ)": 1.27, "CCSD(T)": 1.37}, {"member": "TaH2Cl3", "ωB97M-V": 1.94, "PBE0-D3(BJ)": 1.77, "r²SCAN-D4": 1.66, "B2GP-PLYP-D3(BJ)": 1.74, "CCSD(T)": 1.83}, {"member": "TaHCl4", "ωB97M-V": 2.31, "PBE0-D3(BJ)": 2.09, "r²SCAN-D4": 1.97, "B2GP-PLYP-D3(BJ)": 2.07, "CCSD(T)": 2.18}, {"member": "TaCl5", "ωB97M-V": 2.74, "PBE0-D3(BJ)": 2.5, "r²SCAN-D4": 2.35, "B2GP-PLYP-D3(BJ)": 2.47, "CCSD(T)": 2.59}], "agreement": {"margin": 0.05, "all methods": {"on_each_member's_sign": {"agree": 4, "disagree": 0}, "on_each_pair's_order": {"agree": 6, "disagree": 0}}, "PBE0-D3(BJ) against ωB97M-V": {"on_each_member's_sign": {"agree": 4, "disagree": 0}, "on_each_pair's_order": {"agree": 6, "disagree": 0}, "mean_difference": -0.173, "mean_absolute_difference_as_percent_of_the_mean_size": 8.2, "mean_absolute_difference_in_changes_between_members_as_percent_of_their_mean_size": 13.4}, "r²SCAN-D4 against ωB97M-V": {"on_each_member's_sign": {"agree": 4, "disagree": 0}, "on_each_pair's_order": {"agree": 6, "disagree": 0}, "mean_difference": -0.27, "mean_absolute_difference_as_percent_of_the_mean_size": 12.9, "mean_absolute_difference_in_changes_between_members_as_percent_of_their_mean_size": 23.2}, "B2GP-PLYP-D3(BJ) against ωB97M-V": {"on_each_member's_sign": {"agree": 4, "disagree": 0}, "on_each_pair's_order": {"agree": 6, "disagree": 0}, "mean_difference": -0.21, "mean_absolute_difference_as_percent_of_the_mean_size": 10.0, "mean_absolute_difference_in_changes_between_members_as_percent_of_their_mean_size": 10.5}, "CCSD(T) against ωB97M-V": {"on_each_member's_sign": {"agree": 4, "disagree": 0}, "on_each_pair's_order": {"agree": 6, "disagree": 0}, "mean_difference": -0.105, "mean_absolute_difference_as_percent_of_the_mean_size": 5.0, "mean_absolute_difference_in_changes_between_members_as_percent_of_their_mean_size": 8.7}}}, {"quantity": "the peak of the total cross section for ionisation by electrons, in Å²", "methods_and_checks": ["The binary-encounter-Bethe (BEB) model, on PySCF's Hartree–Fock orbitals with its threshold moved to DFT's ionisation energy, or on G₀W₀'s levels from ωB97X-D3(BJ). Both have core potentials beyond Ne. On 1 measured peak cross section of a transition metal's compound, BEB on Hartree–Fock's levels is off by 0.30 Å² (2.0%), but that is too few to judge."], "members": [{"member": "TaH5", "BEB on Hartree–Fock's levels": 7.42, "BEB on G₀W₀'s levels": 7.82}, {"member": "TaH2Cl3", "BEB on Hartree–Fock's levels": 13.6, "BEB on G₀W₀'s levels": 15.5}, {"member": "TaHCl4", "BEB on Hartree–Fock's levels": 15.8, "BEB on G₀W₀'s levels": 18.2}, {"member": "TaCl5", "BEB on Hartree–Fock's levels": 18.2, "BEB on G₀W₀'s levels": 21.0}], "agreement": {"BEB on G₀W₀'s levels against BEB on Hartree–Fock's levels": {"on_each_member's_sign": {"agree": 4, "disagree": 0}, "on_each_pair's_order": {"agree": 6, "disagree": 0}, "mean_difference": 1.88, "mean_absolute_difference_as_percent_of_the_mean_size": 13.6, "mean_absolute_difference_in_changes_between_members_as_percent_of_their_mean_size": 22.3}}}, {"quantity": "the mean static electronic polarisability, in Å³", "methods_and_checks": ["ωB97M-V without its VV10 term, in PySCF, with all electrons in x2c-TZVPPall and diffuse functions. The polarisability is the electronic part alone, from the dipole in small static fields. The check that follows covers only the members that are marked as within it. On 16 measured polarisabilities (of hydrides, halides, three metallocenes and OsO4), ωB97M-V is off by a mean of 0.31 Å³ (3.6%), which passes the limit of 6% that was set beforehand, as do its trends."], "members": [{"member": "TaH5", "ωB97M-V": 7.36}, {"member": "TaH2Cl3", "ωB97M-V": 13.2}, {"member": "TaHCl4", "ωB97M-V": 15.1}, {"member": "TaCl5", "ωB97M-V": 17.2}]}]}